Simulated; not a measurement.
{"formula": "CeEuN2", "space_group": "R-3m", "property": "electric field gradients and quadrupole couplings", "method": {"name": "r²SCAN", "program": "dft", "known_error": "In our tests on 74 crystals, none a known magnet or with a U, 83 quadrupole couplings lay typically 10% from the measured ones, but small ones can be far off, and in four salts with nearly degenerate d orbitals Fe's Mössbauer splittings were mostly 1.6 to 3 times too large."}, "notes": ["The gradients are for atoms at rest. Vzz is the tensor's principal value of largest size. A coupling is the size of eQVzz/h, for the isotope's tabulated quadrupole moment Q (Stone, IAEA, INDC(NDS)-0833, 2021).", "Spin–orbit coupling is left out, which can move the gradients at and beside Ce and Eu. In our tests it moved some heavy elements' by next to nothing, and Bi's in Bi₂Se₃ by over half.", "We haven't compared a gradient at Eu with measurement, so the known error doesn't cover it.", "The gradients are those of the magnetic state, whose order, uneven filling of the orbitals or slight distortion can give a site a gradient or an asymmetry that the structure's symmetry forbids. Where it makes a site's atoms differ, the largest is given. An NQR line leaves out the hyperfine field of that order, which would split it.", "The remaining notes are on the crystal's structure and ground state.", "r²SCAN leaves the 4f electron of trivalent Ce at the Fermi level, which can make an insulator a metal. A partly filled 4f shell has several states in r²SCAN, and a calculation can end in one that is up to 0.1 eV per atom above the lowest. r²SCAN can make the volume of a compound of divalent Eu 5% too small.", "r²SCAN can choose the wrong magnetic order in a metal."], "caution": "Some of these results are doubtful; see the notes after them.", "values": {"sites": {"Ce": {"Vzz_1e21_V_per_m2": null}, "Eu": {"Vzz_1e21_V_per_m2": -5.3, "asymmetry": 0.0, "isotope": "151Eu", "quadrupole_coupling_size_MHz": 116, "highest_NQR_line_MHz": 34.7}, "N": {"Vzz_1e21_V_per_m2": 0.44, "asymmetry": 0.0, "Vzz_axis": "along c", "isotope": "14N", "quadrupole_coupling_size_MHz": 0.218, "highest_NQR_line_MHz": 0.163}}}, "structure": {"cell": {"a": 3.596, "c": 17.54}, "sites": [["Ce", "3a", 0, 0, 0], ["Eu", "3b", 0, 0, 0.5], ["N", "6c", 0, 0, 0.2586]], "relaxed_in": "r²SCAN", "starting_structure": "a calculated one from the Alexandria database"}, "ground_state": {"method": "r²SCAN", "program": "dft", "energy_above_hull_meV_per_atom": 0, "magnetic_order": "ferromagnetic"}, "notes_on_the_results": {"notes": ["In 10²¹ V/m², Vzz comes out as +9.57 (asymmetry 0.00) at Ce. That isn't given as a value, since the f shell may be partly filled, and this calculation can't be relied on for which of its orbitals are filled.", "By Löwdin's projections, N's p orbital along the axis of Vzz holds 1.35 electrons, and the two across it 1.36 each on average. These counts move charge from anions to cations, so they compare only between sites with like neighbours, and to about 0.03 electron. In our tests an imbalance of under 0.2 electron followed the gradient poorly.", "At Eu, a coarser mesh of k-points may change the gradient by up to a quarter, or by 0.04 × 10²¹ V/m² where it is small.", "The remaining notes are on the crystal's structure and ground state.", "r²SCAN puts europium's filled 4f states too high, which often closes a gap, and then makes its magnetic order unreliable. In that functional the crystal's electrons nearly fill whole bands, so the real one may well be a semiconductor."]}, "run_times": {"this_property": ["r²SCAN single point with electric field gradients, 2 runs (4 atoms, spin-polarised): 74 s (6,912 k-points) and 4.8 min (16,384 k-points) on 16 vCPUs (Intel Xeon).", "r²SCAN single point (4 atoms, 4,000 k-points, spin-polarised): 69 s on 16 vCPUs (Intel Xeon).", "Together these used 1.9 vCPU-hours."]}}